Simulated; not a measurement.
{"formula": "LaTiSi3", "space_group": "P6_3/mmc", "property": "electric field gradients and quadrupole couplings", "method": {"name": "r²SCAN", "program": "dft", "known_error": "In our tests on 74 crystals, 83 quadrupole couplings of various elements lay typically 10% from the measured ones, and within 25% four times in five, though small ones can be far off."}, "notes": ["The gradients are for atoms at rest. Vzz is the tensor's principal value of largest size. A coupling is the size of eQVzz/h, for the isotope's tabulated quadrupole moment Q (Stone, IAEA, INDC(NDS)-0833, 2021)."], "caution": "Some of these results are doubtful; see the notes after them.", "values": {"sites": {"La": {"Vzz_1e21_V_per_m2": 3.01, "asymmetry": 0.0, "Vzz_axis": "along c", "isotope": "139La", "quadrupole_coupling_size_MHz": 15.0, "highest_NQR_line_MHz": 3.21}, "Ti": {"Vzz_1e21_V_per_m2": -2.47, "asymmetry": 0.0, "isotope": "49Ti", "quadrupole_coupling_size_MHz": 14.8, "highest_NQR_line_MHz": 3.16}, "Si": {"Vzz_1e21_V_per_m2": 0.86, "asymmetry": 0.16}}}, "structure": {"cell": {"a": 6.155, "c": 5.888}, "sites": [["La", "2c", "1/3", "2/3", 0.25], ["Ti", "2a", 0, 0, 0], ["Si", "6h", 0.7979, 0.5958, 0.25]], "relaxed_in": "r²SCAN", "starting_structure": "a calculated one from the Alexandria database"}, "ground_state": {"method": "r²SCAN", "program": "dft", "energy_above_hull_meV_per_atom": 25, "magnetic_order": "none"}, "notes_on_the_results": {"notes": ["At Ti and Si, a coarser mesh of k-points may change the gradient by up to a quarter, or by 0.04 × 10²¹ V/m² where it is small."]}, "run_times": {"this_property": ["r²SCAN single point with electric field gradients, 2 runs (10 atoms): 7 s (11×11×11 k-mesh) and 12 s (2,366 k-points) on 16 vCPUs (AMD EPYC)."]}}